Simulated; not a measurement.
{"formula": "Na2Zn(SO4)2·4H2O", "space_group": "P2_1/c", "property": "lattice thermal conductivity", "of": {"temperature_K": 600}, "method": {"name": "the phonons' Boltzmann equation with three-phonon, four-phonon and isotope scattering, and wave-like tunnelling between branches, on forces from r²SCAN", "program": "The DFT code, phono3py 4.13 and FourPhonon 1.3, with our own scripts for the force constants", "known_error": "In our tests near 300 K, some in PBEsol, crystals that were too anharmonic for this method or had imaginary modes came out at 0.3 to 4 times the measured value."}, "notes": ["An element's sites are numbered in the order in which the structure lists them.", "Wavevectors q are in the reciprocal axes of the conventional cell.", "The remaining notes are on the crystal's structure and ground state.", "The gap in r²SCAN is typically 20 to 30% too narrow, by our tests."], "caution": "Some of these results are doubtful; see the notes after them.", "values": {"conductivity_W_per_m_K": null}, "structure": {"cell": {"a": 5.468, "b": 8.221, "c": 11.028, "beta": 99.56}, "sites": [["Na", "4e", 0.1214, 0.0728, 0.3639], ["Zn", "2a", 0, 0, 0], ["H", "4e", 0.2205, 0.6375, 0.3421], ["H", "4e", 0.2372, 0.7231, 0.0125], ["H", "4e", 0.233, 0.0531, 0.8189], ["H", "4e", 0.3253, 0.6969, 0.6378], ["S", "4e", 0.3791, 0.213, 0.6369], ["O", "4e", 0.1226, 0.5364, 0.3349], ["O", "4e", 0.1755, 0.7155, 0.5773], ["O", "4e", 0.2145, 0.0839, 0.5795], ["O", "4e", 0.3224, 0.1297, 0.0729], ["O", "4e", 0.3569, 0.2291, 0.7695], ["O", "4e", 0.3563, 0.673, 0.8692]], "relaxed_in": "r²SCAN", "starting_structure": "a measured one from the Crystallography Open Database"}, "ground_state": {"method": "r²SCAN", "program": "dft", "energy_above_hull_meV_per_atom": 0, "magnetic_order": "none"}, "notes_on_the_results": {"notes": ["The conductivity isn't settled, since at 600 K the calculated widths of its phonons are on average 25.4% of their frequencies, counting none as over 100%, and we trust this perturbation theory only up to 8%. Without four-phonon scattering, whose calculated rates are unsure once they are so high, the mean width would be 8.6%. The fitted force constants give no imaginary phonon.", "The solution itself came to 1.36 W/(m K), as a mean over directions. That and the figures below may be far off, and count as no values. In our tests, crystals that were too anharmonic mostly came out at 0.4 to 0.9 times their measured conductivities, but CuI at 4 times. The force constants were fitted to the forces in 70 randomly displaced supercells, with Born charges found by perturbation theory with r²SCAN.", "By direction, the solution came to 1.28 W/(m K) along a, 1.47 along b and 1.34 along c.", "The heat capacity is 3.17 MJ/(m³ K). In displacements as large as classical thermal motion's, the cubic forces are 23% of the harmonic ones. The strongest bonds set that figure, which says little of a loosely held atom. Over all the modes, most of which carry little heat, the phonons' widths are on average 25.4% of their frequencies, and would be 8.6% without four-phonon scattering. Four-phonon collisions make 30% of the scattering of those that carry the heat.", "Half of the heat is carried by phonons below 41 cm⁻¹, and nine tenths below 125, in a spectrum that reaches 3532 and whose widest gap runs from 1683 to 3308. Half is carried by free paths of over 5.0 nm, in modes that hold 0.34% of the heat capacity. Half is carried by phonons that are faster than 2.6 km/s, and half by those that live longer than 1.9 ps. These medians follow whichever modes still carry the heat, so more scattering can raise them.", "By frequency, in steps of 25 cm⁻¹ from zero, the shares of the heat are 4, 56, 24, 3, 2, 2, 1, 1, 1 and 1%, with 5% above 250. By branch, counted from the lowest at each wavevector, the first 6 carry 35, 28, 15, 4, 4 and 0%, and the other 144 together 14%.", "These are the 8 modes with the largest shares of the heat on this mesh of 105 wavevectors, each with its number of equivalent wavevectors, its frequency, speed and lifetime, and their joint share: branch 3 at q = (1/7, 0, 0), ×2, 42 cm⁻¹, 4.4 km/s, 2.5 ps, 5.1%; branch 3 at q = (0, 1/5, 0), ×2, 38 cm⁻¹, 4.4 km/s, 2.7 ps, 5.0%; branch 1 at q = (0, 1/5, 0), ×2, 22 cm⁻¹, 2.7 km/s, 6.2 ps, 4.4%; branch 1 at q = (1/7, 1/5, 0), ×4, 29 cm⁻¹, 2.4 km/s, 4.0 ps, 4.1%; branch 2 at q = (1/7, 1/5, 0), ×4, 35 cm⁻¹, 2.8 km/s, 2.8 ps, 3.7%; branch 1 at q = (0, 0, 1/3), ×2, 29 cm⁻¹, 2.7 km/s, 3.9 ps, 3.7%; branch 1 at q = (1/7, 1/5, −1/3), ×4, 37 cm⁻¹, 2.5 km/s, 3.0 ps, 3.5%; branch 2 at q = (0, 1/5, 1/3), ×4, 40 cm⁻¹, 3.0 km/s, 1.9 ps, 3.5%. The modes nearest Γ also stand for the longer waves that the mesh misses, so their shares, and those of the lowest frequencies, depend on the mesh. The four-phonon rates are sampled at random, so the lifetime and share of a mode that is scattered mostly that way can be far off.", "It would be 12% higher without four-phonon scattering, the same with one isotope of each element, and the same by relaxation times. Tunnelling between modes gives 80% of it, or 1.1 W/(m K), which is left out of the shares of the heat above. Our own correction for the longest sound waves, which phono3py's mesh samples poorly, gives 4% of the conductivity. In grains of 100 nm, whose walls scatter every phonon, it is 1.34 W/(m K), or 99% as much. That includes 1.1 W/(m K) of tunnelling, which was calculated again with the walls' scattering added to the modes' widths. Of the heat in those grains, tunnelling aside, half is carried below 42 cm⁻¹ and nine tenths below 134, and the lowest three branches carry 77%. With tunnelling, the conductivity within such a grain is 1.27 W/(m K) along a, 1.44 along b and 1.32 along c. Tunnelling isn't calculated again for the mean values without four-phonon scattering and with one isotope of each element, but is held at 1.1 W/(m K).", "By the fitted force constants, the lowest optical mode at Γ is 64 cm⁻¹, with 58% of its kinetic energy on O (23% on O4 and 16% on O3) and 24% on Zn; and the lowest mode of the waves that double the cell, at q = (0, 0, 1/2), is 42 cm⁻¹, moving the atoms mostly along b, with 52% of its kinetic energy on O (12% on O4 and 11% on O3), 17% on Zn, 17% on S and 12% on Na. A mode can be low because its atoms are heavy, so these shares needn't show which atom is held most loosely.", "At 600 K its phonons are strongly damped. Heat then also shifts their frequencies, which is left out, and can change the value by a third or more. The widths and the four-phonon share may be too high, and the conductivity too low, since the crystal has stiff bonds, with phonons up to 3532 cm⁻¹, and where such bonds swing, as in a molecular ion, this method can overstate four-phonon scattering. Hydrogen's zero-point motion is large, and its effect on the force constants is left out. In our test, r²SCAN gave LiH 1.5 times its measured conductivity, and NaH 3 times a pressed pellet's.", "A separate calculation of its harmonic spectrum, by frozen waves, found no imaginary mode at its own wavevectors."]}, "run_times": {"this_property": ["Drawing of randomly displaced supercells: 9 s on 4 vCPUs (AMD EPYC).", "r²SCAN single point, 74 runs: from 7 s (150 atoms, 3 k-points) to 70 s (250 atoms, 6 k-points) on 16 vCPUs, summing to 30 min.", "r²SCAN DFPT permittivity and Born charges with their ground state (50 atoms, 24 k-points, further k-points of its own for the field's response): 42 s on 16 vCPUs (Intel Xeon).", "phono3py and FourPhonon, phonon Boltzmann transport with three-phonon scattering and randomly sampled four-phonon processes, after a fit of force constants to given forces (50 atoms, 105 three-phonon q-points): 23 min on 16 vCPUs (AMD EPYC).", "Together these used 14 vCPU-hours."]}}